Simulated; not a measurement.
{"formula": "Y2PdPt3Al4", "space_group": "P-4m2", "property": "optical response and colour of a metal", "method": {"name": "r²SCAN", "program": "dft", "known_error": "In our tests on 21 metals, its reflectance near 633 nm missed the measured one by 4 percentage points in the median, but by 19 to 28 in copper, TiN and AuAl₂, and in an earlier test by 38 in VN."}, "notes": ["The spectrum is that of independent particles, without local fields or spin–orbit coupling. The free electrons' damping isn't calculated, but taken as 0.1 eV. The transitions between bands are smeared by 0.1 eV, and their lifetimes, which would smooth peaks and dips, are left out.", "A reflectance is a flat surface's at normal incidence, and the colour is that of its mirror reflection in daylight. They and ε are means over polarisations. The film is free-standing and has that mean ε, and the sunlight is AM1.5G. The sphere is far smaller than the wavelength, and a value for a range is a mean over photon energy.", "The lowest plasmon is taken as the first energy at which ε₁ rises through zero with an ε₂ under 2, or under 5 if that zero is sharp. The strongest peak of energy loss can lie far higher. Over 8 eV ε₁ often grazes zero, so the plasmon can be many eV wide, and another zero could have counted. Its energy hasn't been tested against measurement."], "structure": {"cell": {"a": 4.2, "c": 10.367}, "sites": [["Y", "2g", 0, 0.5, 0.2525], ["Pd", "1a", 0, 0, 0], ["Pt", "1b", 0.5, 0.5, 0], ["Pt", "2g", 0, 0.5, 0.6362], ["Al", "1c", 0.5, 0.5, 0.5], ["Al", "1d", 0, 0, 0.5], ["Al", "2g", 0, 0.5, 0.8715]], "relaxed_in": "r²SCAN", "starting_structure": "a calculated one from the Alexandria database"}, "values": {"unscreened_plasma_energy_of_free_electrons_eV": 4.39, "least_unscreened_plasma_energy_over_polarisations_eV": 3.01, "polarisation_of_plasmon_and_onset": "across c", "lowest_plasmon_eV": 14.71, "interband_onset_eV": null, "reflectance_percent": {"450 nm": 51, "550 nm": 59, "633 nm": 63, "650 nm": 63}, "permittivity_at_633_nm": {"ε1": -8.9, "ε2": 14}, "interband_ε2": {"0.5 eV": 74, "0.75 eV": 56, "1 eV": 35, "1.25 eV": 25, "1.5 eV": 19, "2 eV": 13, "3 eV": 5.8, "5 eV": 7.3}, "plasmonic_quality_−ε1/ε2_at_633_nm": 0.64, "colour_CIELAB": {"L*": 81, "a*": 2, "b*": 8, "C*": 9}, "sunlight_absorbed_by_an_opaque_piece_percent": 35, "daylight_through_a_10_nm_film_percent": 37, "width_of_hyperbolic_range_eV": 0.0, "absorption_of_a_small_sphere_in_water_um2_per_um3": {"400 to 700 nm": 28, "700 to 1350 nm": 5.3}, "mean_interband_ε2_from_800_to_2500_nm": 39}, "ground_state": {"method": "r²SCAN", "program": "dft", "energy_above_hull_meV_per_atom": 14, "magnetic_order": "none"}, "notes_on_the_results": {"notes": ["The free electrons' plasma energy is 4.39 eV (4.9 across c and 3.0 along c). The plasmon is given for light polarised across c, where the crystal conducts best. That polarisation's ε₁ first rises through zero at 3.32 eV, but with an ε₂ of 6.4 that is too damped to count as a plasmon. The lowest zero that is sharp, or has little loss, is the plasmon at 14.71 eV. By axis, the lowest plasmons are: none under 8 eV (a zero at 3.32 eV is too damped) across c and 2.98 eV along c.", "Up to 8 eV, the mean ε₂ of the transitions between bands has a local peak of 8.9 at 4.2 eV. For light polarised across c, the ε₂ of the transitions between bands is already over 1 at 0.3 eV, the lowest energy that is looked at, so no onset is given. A clear window, in which it stays under 1 just above the plasmon, is looked for only where the plasmon lies under 5 eV.", "At 633 nm, by axis, ε is −5.8 + 14i across c and −15 + 13i along c. Depending on the polarisation, it reflects 58% across c and 74% along c, a contrast of 16 points.", "Between 0.5 and 5 eV, a small sphere of it in water absorbs with its most prominent peak at 2.82 eV, where its cross-section for each volume is 47 μm² per μm³ and ε is −2.4 + 3.6i for the polarisation that absorbs most. By 5 eV that cross-section has risen further, to 62. The sphere's plasmon needs ε₁ near −3.5 and a small ε₂.", "From 4.24 eV to 5.47 eV, ε₁ is negative for one polarisation and positive for another, and that is the widest of several such stretches. But to count as hyperbolic it has to be larger in size than ε₂ in both, and no such range is 0.05 eV wide. Within that stretch it comes nearest at 4.68 eV, where ε is 1.3 + 7.2i across c and −1.9 + 9.1i along c."]}, "run_times": {"this_property": ["r²SCAN single point with independent-particle optics (10 atoms, 384 k-points, 192-point k-mesh for the optics, 141 bands, k·p interpolation between the k-points): 85 s on 4 vCPUs (AMD EPYC)."]}}